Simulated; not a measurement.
{"material": "Fm-3m NdSb(100) on Fm-3m Rh(111)", "family": "joints between two conductors", "design": {"substrate": "Rh", "film": "NdSb", "fit": 1}, "method": "One abrupt interface between two stoichiometric slabs in vacuum, at 0 K, with the film strained to the substrate. Indices are on the axes of each space group's standard setting. Each crystal was relaxed beforehand in r²SCAN+rVV10 in VASP. The learned potential PET-MAD ranked its faces and endings, and with D3 chose the arrangement, and but for magnetic metals and some other magnets set the film's thinning and inner displacements and each slab's far face, which DFT holds as they are. r²SCAN+rVV10 in our DFT code (PAW, 480 eV, dipole correction) relaxed up to 6 Å on each side of the interface, and the same atoms of each slab alone, for up to three pairs of endings. The values are those of the pair with the highest work of separation less the cost of its two cuts, which is the potential's less what the bare slabs gain in DFT.", "check_against_measurements": {"summary": "The works were compared with published values for 30 pairs. The 6 pairs of solid elements, whose values rest on estimated surface energies, were 0.27 J/m² off (root mean square), but the 24 of a metal on a carbide, nitride or boride, mostly measured as liquid drops and then raised by 28% (the median by which the solid metals' calculated surface energies exceed their liquids' measured surface tensions), were 1.3 J/m² too high on average, and their differences hardly beat predicting none (1.15 against 1.26 J/m²). The work functions of 41 faces, nearly all of elements, were 0.31 eV off, and 0.11 eV too low on average. Works between other compounds, and the distance, are unchecked. About a fifth of the library was added after this comparison: most of its magnets, ordered alloys and semimetals, every crystal of over 24 atoms, and those with Pr, Nd or a noble gas.", "properties": {"work of separation": {"bar": "missed, with an error in a change of 1.18 J/m², against a bar of 0.45 and 1.44 for predicting no change", "least_change_taken_as_resolved": "1.45 J/m²"}, "contact potential": {"bar": "missed, with an error in a change of 0.41 eV, against a bar of 0.30 and 0.82 for predicting no change", "least_change_taken_as_resolved": "0.45 eV"}}}, "warnings": ["The 4f electrons of Nd are held in the core, as for a trivalent atom, by pslibrary's PAW files with an added f projector that was set by agreement with VASP.", "Nothing tests how far the two crystals would react in time, or whether this interface could be grown. Other faces, endings or oxygen contents can give very different values."], "caution": "Some of these results are doubtful; see the notes after them.", "substrate": {"formula": "Rh", "space_group": "Fm-3m", "lattice_lengths_A": [3.795, 3.795, 3.795], "face": "(111)", "cells_in_the_ending": 1, "outer_planes_before_relaxing": "Rh, Rh at 2.2 Å", "bare_work_function_eV": 5.23}, "film": {"formula": "NdSb", "space_group": "Fm-3m", "lattice_lengths_A": [6.386, 6.386, 6.386], "face": "(100)", "cells_in_the_ending": 1, "outer_planes_before_relaxing": "NdSb, NdSb at 3.2 Å", "on_the_relaxed_bare_face": "each element's outermost atom lies at a depth of 0.0 Å for Sb and 0.2 Å for Nd", "note": "The lattice lengths are the unstrained crystal's, and the bare levels the strained film's.", "bare_work_function_eV": 3.97}, "fit": "3 cells of NdSb(100) on 10 of Rh(111), with [011] along [1-21], in 62.3 Å² and 84 atoms; the film is strained by +2.9% and −1.0% in the plane and +0.0% along its normal", "values": {"work_of_separation_J_per_m2": 2.81, "shortest_distance_across_A": 2.62, "contact_potential_eV": -1.25}, "standard_errors": {}, "definitions": {"work_of_separation_J_per_m2": "The energy to part the interface into two relaxed slabs, with the film still strained.", "shortest_distance_across_A": "The shortest distance between an atom of the substrate and one of the film.", "contact_potential_eV": "The film's work function less the substrate's, on the bare faces that join."}, "search": ["the learned potential PET-MAD, with D3's dispersion, relaxed 32 placings, and has a work of separation of 2.81 J/m² for this one", "NdSb ends, before relaxing and in one cell of its face, in NdSb, NdSb at 3.2 Å", "the potential has no spin, and was given La in place of Nd"], "other_endings": [], "bonding": "shortest distance across 2.62 Å (Sb–Rh, the film's atom first); contacts within 1.17 times their covalent radii and 0.7 Å of both atoms' shortest: Sb–Rh 14.4 per nm² at 2.62–3.22 Å, Nd–Rh 14.4 per nm² at 2.81–3.29 Å", "structure": {"cell_A": [[0.0, 4.647, 0.0], [-13.416, 0.0, 0.0], [0.0, 0.0, 38.4]], "symbols": "Rh Rh Rh Rh Rh Rh Rh Rh Rh Rh Rh Rh Rh Rh Rh Rh Rh Rh Rh Rh Rh Rh Rh Rh Rh Rh Rh Rh Rh Rh Rh Rh Rh Rh Rh Rh Rh Rh Rh Rh Rh Rh Rh Rh Rh Rh Rh Rh Rh Rh Rh Rh Rh Rh Rh Rh Rh Rh Rh Rh Nd Sb Nd Sb Nd Sb Nd Sb Nd Sb Nd Sb Nd Sb Nd Sb Nd Sb Nd Sb Nd Sb Nd Sb", "substrate_atoms": 60, "positions_from_the_learned_potential_A": [[-9.39, 0.77, 7.65], [-10.73, 1.55, 9.79], [-10.73, 0.0, 11.95], [-9.38, 0.78, 14.15], [-10.72, 1.57, 16.35], [-10.73, 4.63, 18.43], [-10.73, 3.1, 7.65], [-12.07, 3.87, 9.79], [-12.07, 2.33, 11.95], [-10.73, 3.1, 14.15], [-12.07, 3.87, 16.29], [-12.07, 2.34, 18.53], [-6.71, 0.77, 7.65], [-8.05, 1.55, 9.79], [-8.04, 0.0, 11.95], [-6.7, 0.78, 14.15], [-8.05, 1.55, 16.32], [-8.03, 0.04, 18.51], [-8.05, 3.1, 7.65], [-9.39, 3.87, 9.79], [-9.38, 2.33, 11.95], [-8.04, 3.11, 14.14], [-9.38, 3.88, 16.29], [-9.38, 2.34, 18.53], [-4.02, 0.77, 7.65], [-5.37, 1.55, 9.79], [-5.36, 0.0, 11.95], [-4.02, 0.78, 14.17], [-5.36, 1.55, 16.35], [-5.36, 4.61, 18.52], [-5.36, 3.1, 7.65], [-6.71, 3.87, 9.79], [-6.7, 2.33, 11.95], [-5.36, 3.1, 14.16], [-6.7, 3.9, 16.31], [-6.72, 2.34, 18.46], [-1.34, 0.77, 7.65], [-2.68, 1.55, 9.79], [-2.68, 0.0, 11.95], [-1.34, 0.78, 14.15], [-2.68, 1.54, 16.34], [-2.67, 4.62, 18.52], [-2.68, 3.1, 7.65], [-4.02, 3.87, 9.79], [-4.02, 2.33, 11.95], [-2.68, 3.1, 14.15], [-4.02, 3.85, 16.3], [-4.02, 2.27, 18.52], [-12.07, 0.77, 7.65], [-13.41, 1.55, 9.79], [-13.41, 0.0, 11.95], [-12.07, 0.78, 14.15], [-13.4, 1.55, 16.32], [-0.0, 0.03, 18.51], [-13.41, 3.1, 7.65], [-1.34, 3.87, 9.79], [-1.34, 2.33, 11.95], [-13.41, 3.11, 14.14], [-1.33, 3.9, 16.31], [-1.32, 2.33, 18.45], [-3.94, 3.55, 30.58], [-6.18, 1.23, 30.75], [-6.18, 1.22, 27.44], [-3.95, 3.54, 27.42], [-3.95, 3.56, 24.17], [-6.18, 1.23, 24.21], [-6.19, 1.25, 20.96], [-3.97, 3.64, 20.77], [-12.89, 3.55, 30.58], [-1.71, 1.23, 30.75], [-1.71, 1.22, 27.44], [-12.89, 3.54, 27.42], [-12.89, 3.55, 24.17], [-1.72, 1.23, 24.21], [-1.73, 1.25, 20.96], [-12.9, 3.51, 20.84], [-8.41, 3.55, 30.58], [-10.65, 1.23, 30.75], [-10.65, 1.22, 27.44], [-8.42, 3.54, 27.42], [-8.42, 3.55, 24.17], [-10.66, 1.23, 24.21], [-10.66, 1.19, 20.96], [-8.44, 3.5, 20.84]], "relaxed_positions_A": [[-9.39, 0.77, 7.65], [-10.73, 1.55, 9.79], [-10.73, 0.0, 11.95], [-9.38, 0.78, 14.15], [-10.73, 1.56, 16.35], [-10.73, 4.63, 18.45], [-10.73, 3.1, 7.65], [-12.07, 3.87, 9.79], [-12.07, 2.33, 11.95], [-10.73, 3.1, 14.15], [-12.08, 3.88, 16.29], [-12.07, 2.34, 18.53], [-6.71, 0.77, 7.65], [-8.05, 1.55, 9.79], [-8.04, 0.0, 11.95], [-6.7, 0.78, 14.15], [-8.05, 1.55, 16.33], [-8.03, 0.04, 18.53], [-8.05, 3.1, 7.65], [-9.39, 3.87, 9.79], [-9.38, 2.33, 11.95], [-8.04, 3.1, 14.14], [-9.38, 3.88, 16.29], [-9.38, 2.35, 18.53], [-4.02, 0.77, 7.65], [-5.37, 1.55, 9.79], [-5.36, 0.0, 11.95], [-4.02, 0.78, 14.16], [-5.36, 1.55, 16.35], [-5.35, 4.61, 18.52], [-5.36, 3.1, 7.65], [-6.71, 3.87, 9.79], [-6.7, 2.33, 11.95], [-5.36, 3.1, 14.15], [-6.7, 3.9, 16.31], [-6.73, 2.34, 18.47], [-1.34, 0.77, 7.65], [-2.68, 1.55, 9.79], [-2.68, 0.0, 11.95], [-1.34, 0.78, 14.15], [-2.68, 1.55, 16.35], [-2.68, 4.61, 18.52], [-2.68, 3.1, 7.65], [-4.02, 3.87, 9.79], [-4.02, 2.33, 11.95], [-2.68, 3.1, 14.15], [-4.02, 3.86, 16.29], [-4.02, 2.27, 18.54], [-12.07, 0.77, 7.65], [-13.41, 1.55, 9.79], [-13.41, 0.0, 11.95], [-12.07, 0.78, 14.15], [-13.4, 1.54, 16.33], [-0.0, 0.03, 18.53], [-13.41, 3.1, 7.65], [-1.34, 3.87, 9.79], [-1.34, 2.33, 11.95], [-13.41, 3.1, 14.13], [-1.33, 3.9, 16.31], [-1.31, 2.34, 18.46], [-3.95, 3.54, 30.44], [-6.19, 1.21, 30.61], [-6.19, 1.2, 27.3], [-3.96, 3.53, 27.28], [-3.96, 3.53, 24.11], [-6.19, 1.2, 24.15], [-6.21, 1.2, 21.0], [-3.96, 3.62, 20.78], [-12.9, 3.54, 30.44], [-1.72, 1.21, 30.61], [-1.72, 1.2, 27.3], [-12.9, 3.53, 27.28], [-12.9, 3.53, 24.1], [-1.73, 1.2, 24.15], [-1.71, 1.2, 21.0], [-12.9, 3.48, 20.84], [-8.43, 3.54, 30.44], [-10.67, 1.21, 30.61], [-10.66, 1.2, 27.3], [-8.43, 3.53, 27.28], [-8.43, 3.52, 24.1], [-10.67, 1.2, 24.15], [-10.67, 1.17, 21.0], [-8.43, 3.46, 20.83]], "largest_force_eV_per_A": 0.024}, "notes_on_the_results": {"warnings": ["NdSb has few states at its Fermi level, which its faces, strain or doping can therefore move, and it's calculated without spin–orbit coupling."]}, "run_times": ["structure search with the learned potential PET-MAD and D3 (84 atoms): 134 s on 16 vCPUs (AMD EPYC).", "r²SCAN+rVV10 relaxation of a slab in our DFT code, 3 runs (24 to 84 atoms): 33 to 220 s each on 16 vCPUs (AMD EPYC, Intel Xeon).", "r²SCAN+rVV10 single point of a slab in our DFT code (84 atoms): 294 s on 60 vCPUs (Intel Xeon).", "r²SCAN+rVV10 single point of a slab in our DFT code, 2 runs (24 to 60 atoms): 61 to 111 s each on 16 vCPUs (AMD EPYC)."]}